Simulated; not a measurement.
{"title": "A matched pair for the selective deposition of Ru: Ru(EtCp)₂, with APTES as the inhibitor, on Ru(0001) and on SiOCH", "precursor": "Ru(EtCp)₂ [bis(ethylcyclopentadienyl)ruthenium]", "inhibitor": "APTES [(3-aminopropyl)triethoxysilane]", "series": ["Selective deposition: Ru(EtCp)₂ [bis(ethylcyclopentadienyl)ruthenium], after each inhibitor, on two surfaces. The first is bare Ru(0001), and the second is methylated amorphous SiO₂ (a model of SiOCH), with 2.8 Si–CH₃ and 1.4 OH per nm²"], "method": "Plane-wave PAW DFT, on periodic slabs. Learned potentials quenched any glass and proposed the poses and paths, and r²SCAN+rVV10 refined the lowest, so it gives the structures, bond lengths and charges. The other functionals' energies are single points on those structures, with hybrids only where the slab has a gap. A lower pose or path may exist, and only a few sorts of first reaction were searched. On a layer those were up to three sorts at what is left of the surface, and one attack on the inhibitor.", "known_errors": "Such calculations failed our test of whether they predict a measured selectivity. A kinetic rule, which we fixed beforehand, turned their energies into a call of growth on one surface, on the other, or with no selectivity. It was right for 22 of 50 published cases (44%), where always saying “no selectivity” is right for 25. Of the 25 selective cases it got 6 and had 3 backwards, and it called 9 of the other 25 selective. Where all the functionals agreed it was right for 19 of 38. On 24 further cases it got 11, as does that same guess. This tests the slabs, the energies and that rule together, and says nothing of any one energy's accuracy. The simpler comparisons of rates that are given here weren't tested themselves, and neither they nor the methods' agreement should be read as a forecast of whether or where a film grows. Each surface is one small, ideal patch, which is taken to stay as it is. A rate is that of the most reactive site that was found, however scarce, so a face with few such sites can seem as reactive as one with many. Steps, grain boundaries, dirt, later reactions, the precursor's decomposition in the gas and the growth of nuclei are left out, so a ratio of first steps' rates isn't a film's selectivity. This method's transition states missed our check against measurements: r²SCAN+rVV10 put 18 of 19, mostly of small molecules on silicon and metals, lower against the gas than experiments do, and was off by 0.38 eV on average (76% of their mean size, or 3.7 decades in a rate at 250 °C), and rev-vdW-DF2 by 0.30 eV (59%). A second check judged r²SCAN+rVV10's mean errors by pass marks that we fixed beforehand. Its measurements are mostly of small molecules, and its desorptions mostly of weakly bound ones, near 200 K. The 55 free-energy barriers to desorption from metals were 22% off, mostly too high, which passes, but is no better than guessing one value for all (rev-vdW-DF2 was 30% off, mostly too low, and misses). Without Au and Ag r²SCAN+rVV10's error is 32%, which would miss. The 31 on bare oxides and graphite were 18% off, which passes (rev-vdW-DF2 was 29% off, and misses). The 20 prefactors of desorption were 1.5 decades off, mostly too high, which only just passes, but is no better than guessing one value for all. The 16 free-energy barriers to a first reaction on metals were 26% off, mostly too low, which misses (rev-vdW-DF2 was 26% off, mostly too low, and misses). The 14 free-energy barriers to a layer's decomposition on metals were 51% off, mostly too high, which misses, and is no better than guessing one value for all (rev-vdW-DF2 was 50% off, and misses). The worst was four times too high, in a perfect layer that left its fragments no free site, and 3 more layers gave no value. The 10 chances that a precursor reacts at a collision were 4.2 decades off, too high in 8, which misses, and is no better than guessing one value for all (rev-vdW-DF2 was 4.0 decades off, too high in 8, and misses). About half of those references are our estimates from the dose that saturates a face, whereas the calculation is for its best site. The 12 chances that H₂ or CH₄ reacts at a collision with a metal were 1.6 decades off, too high in 12, which passes (rev-vdW-DF2 was 1.0 decades off, too high in 10, and passes). The 43 full layers' densities were 27% off, which misses. On metals the outcome was right for 42 of 43 molecules that react on heating, and 18 of 27 that leave whole, which misses. Another 5 of its slowest cases hadn't ended. No rate was checked for a precursor of Mo, Ru or Hf, on a native oxide, or for any precursor on a layer. The SiOCH slab may not be in its lowest form. ", "definitions": "Energies are electronic ones, in eV, with no zero-point term. A binding energy, a top and a reaction energy count from the surface and the molecule apart, and are negative where they lie lower. A reaction's top is its highest saddle, or what stands in for one, and its products may lie higher still. Its barrier is that top above the whole molecule's bound state, as it's given. No barrier was searched between that state and the gas or a path's start, so the desorption barrier is taken as the binding's size. A reaction's values are those of the site where its path was followed, and its product may lie lower at another. A table of the fastest reaction's rates takes each method's own fastest at each temperature. But on a layer each reaction's way in from the gas was followed too, and gives the top where it's the harder step. A layer's loss counts from the intact layer, with any co-reactant apart. It's that of one of the better-held molecules, so a weaker one may go sooner, and the last ones later. A method that has no value for it is given r²SCAN+rVV10's in the fates. Those and the uptakes are a freshly dosed layer's, before any co-reactant. A star marks what is bound to the surface, and ·H a molecule or ligand that has taken up a hydrogen.", "rates": {"about": "Rates are by transition-state theory, from each named method's energies on r²SCAN+rVV10's structures, with a value for each temperature. The spread is the range of the methods' logarithms. rev-vdW-DF2 and optB88-vdW are close kin, so their agreement shows little. Gases are ideal, with their translation, rigid rotation, symmetry number and spin. Calculated vibrations are r²SCAN+rVV10's harmonic ones, of the whole molecule and of the surface's light atoms that it engages. A small imaginary one counts as real, and any under 50 cm⁻¹ is raised to that. Estimated vibrations come from a rule of ours, which turns a gas's rigid motions into soft vibrations and is fitted to calculated ones, so their prefactors are only typical ones. On 919 calculated states, most of them outside that fit, it misses the free energy's thermal part by 12% on average (about 13-fold in a rate at 280 °C), and by far more with bulky ligands, so it's shifted to match a like calculated state where there is one. For a bulky precursor that is bonded or reacting on an insulator's layer, that shift instead comes from fits of ours to how tightly its structure is held, made on about 4,000 calculated states. With each face left out in turn, they miss those states' thermal part by 5% on average (about threefold in a rate at 250 °C). They're less sure in the most crowded states, and at a top that is no saddle. On a conductor's layer the same fits are used, and are less sure, since they were made on insulators. They're corrected there by half of their mean miss on the clean face, for that precursor or else for others. Every site is taken to cover 0.2 nm², to match the calculated one, to ignore its neighbours and to trap each molecule that strikes it while it's empty. Desorption follows from that by detailed balance. “At once” marks a constant over kT/h, about 10¹³ s⁻¹, where this theory fails and no spread is given. A reaction's rate is how fast an unreacted site is converted for good, if that were its only reaction. A product can fall back until its by-product leaves, or until a further step uses it up, which is assumed to take a second. Only the time that a site spends unreacted is counted, so a rate can exceed that step's. A layer's group that leaves as a molecule counts as lost only once it's in the gas. An H atom that splits off an arriving molecule on a metal is assumed not to return. The rate includes the wait for a molecule, so it can't exceed the collisions, and methods that all reach that limit may still differ on the barrier. Tunnelling, other conformers and a weakly bound molecule's free gliding are left out, so the spread isn't the whole error. These are single steps on an ideal face, and not rates of growth.", "celsius": [150, 250, 350], "pressures_Pa": {"precursor": 10, "inhibitor": 100}}, "surfaces": {"Ru(0001)": {"is": "bare Ru(0001)", "work_function_eV": {"r²SCAN+rVV10": 5.15}}, "SiOCH": {"is": "methylated amorphous SiO₂ (a model of SiOCH), with 2.8 Si–CH₃ and 1.4 OH per nm²", "note": "This is one patch of 1.5 nm² of one glass, whose sites differ from each other and from other patches'. It has strained small rings, and hollows about 5 Å deep. Its methyls are all on top, where a real low-k film also has them inside, and often pores.", "slab's_band_edges_from_the_vacuum_eV": {"r²SCAN+rVV10": {"highest_filled": -7.73, "lowest_empty": -1.43}, "HSE06-D3(BJ)": {"highest_filled": -8.57, "lowest_empty": -1.24}}}}, "precursor_on_the_clean_surfaces": {"Ru(0001)": {"cell": "1.01 nm², 64 atoms before the gas, 3×3 k-points and 510 eV", "doubts": ["Some of these results are doubtful; see the notes after them."], "whole_molecule": {"held_by": "3 bonds between its Ru and the face's Ru and 5 bonds between its C and the face's Ru", "shortest_distances_Å": {"its Ru to the face's Ru": 2.56, "its C to the face's Ru": 2.14}, "its_most_stretched_bond": "Ru–C, by 114%", "bader_charge_of_the_bound_molecule_e": -0.38, "binding_energy_eV": {"r²SCAN+rVV10": -3.15, "rev-vdW-DF2": -2.7, "optB88-vdW": -2.62, "spread": "0.53 eV (17%)"}, "vibrations": "calculated", "desorption": {"log10_prefactor_per_second_at_250_C": 18.1, "log10_rate_constant_per_second": {"r²SCAN+rVV10": [-20.3, -13.0, -8.0], "rev-vdW-DF2": [-15.0, -8.6, -4.3], "optB88-vdW": [-14.0, -7.9, -3.7], "spread": [6.3, 5.1, 4.3]}}}, "fastest_reaction_by_r²SCAN+rVV10_at_250_C": {"equation": "Ru(EtCp)₂ → C₁₄H₁₇Ru* + H*, by C–H scission", "doubts": ["Its top is the highest structure on the lowest way through all that DFT's search calculated, and may be no true saddle.", "Some of these results are doubtful; see the notes after them."], "sort": "scission of one of its C–H bonds", "lengths_at_its_top_Å": {"C–H, parting": 1.44}, "bader_charge_of_the_gas's_atoms_at_its_end_e": -0.59, "barrier_eV": {"r²SCAN+rVV10": 0.21, "rev-vdW-DF2": 0.18, "optB88-vdW": 0.22, "spread": "0.04 eV (19%)"}, "reaction_energy_eV": {"r²SCAN+rVV10": -3.94, "rev-vdW-DF2": -3.44, "optB88-vdW": -3.31, "spread": "0.63 eV (16%)"}, "vibrations": "calculated", "log10_prefactor_per_second_at_250_C": 13.0, "notes_on_the_results": {"doubts": ["An approximate top stands in for its transition state, so its rate is rough.", "On its path the molecule comes near its periodic image, so the values include that contact."]}}, "log10_rate_of_the_fastest_reaction_per_site_per_second": {"r²SCAN+rVV10": [4.2, 4.1, 4.1], "rev-vdW-DF2": [4.2, 4.1, 4.1], "optB88-vdW": [4.2, 4.1, 4.1], "spread": [0.0, 0.0, 0.0]}, "other_reactions": [{"equation": "Ru(EtCp)₂ → Ru(EtCp)* + EtCp*", "no_result": "DFT followed it, but its top, its product or its rate was unsound, so its values are left out. As calculated it wasn't clearly faster than those that are given, though it might be."}], "notes_on_the_results": {"doubts": ["The bound molecule comes within 2.3 Å of its periodic image, so its energy includes that contact.", "The bound molecule has a bond far longer than in the gas (Ru–C, by 114%), so it's only loosely called whole. Its binding, and the barriers that count from it, are those of a molecule that has already opened or partly come apart."]}}, "SiOCH": {"cell": "1.45 nm², 109 atoms before the gas, 1×1 k-points and 540 eV", "whole_molecule": {"held_by": "no bond or hydrogen bond, going by distances", "shortest_distances_Å": {"its C to the face's H": 2.1}, "bader_charge_of_the_bound_molecule_e": 0.03, "binding_energy_eV": {"r²SCAN+rVV10": -0.84, "rev-vdW-DF2": -0.77, "optB88-vdW": -1.1, "HSE06-D3(BJ)": -0.97, "ωB97M-V": -0.9, "spread": "0.33 eV (39%)"}, "vibrations": "calculated", "desorption": {"log10_prefactor_per_second_at_250_C": 17.3, "log10_rate_constant_per_second": {"r²SCAN+rVV10": [8.6, 10.3, 11.4], "rev-vdW-DF2": [9.3, 10.9, 11.9], "optB88-vdW": [5.5, 7.8, 9.3], "HSE06-D3(BJ)": [7.0, 9.0, 10.3], "ωB97M-V": [7.8, 9.6, 10.8], "spread": [3.8, 3.1, 2.6]}}}, "fastest_reaction_by_r²SCAN+rVV10_at_250_C": {"equation": "O–H* + Ru(EtCp)₂ → O–Ru(EtCp)* + EtCpH", "doubts": ["Some of these results are doubtful; see the notes after them."], "sort": "exchange of its EtCp with the face's O–H", "lengths_at_its_top_Å": {"O–H, parting": 1.24, "H–C, forming": 1.35, "Ru–O, forming": 2.17}, "barrier_eV": {"r²SCAN+rVV10": 2.02, "rev-vdW-DF2": 1.98, "optB88-vdW": 1.91, "HSE06-D3(BJ)": 2.21, "ωB97M-V": 2.35, "spread": "0.44 eV (22%)"}, "reaction_energy_with_the_by_product_in_the_gas_eV": {"r²SCAN+rVV10": 1.98, "rev-vdW-DF2": 1.89, "optB88-vdW": 1.57, "HSE06-D3(BJ)": 1.96, "ωB97M-V": 2.02, "spread": "0.45 eV (23%)"}, "desorption_barrier_of_the_by_product_eV": {"r²SCAN+rVV10": 1.73, "rev-vdW-DF2": 1.62, "optB88-vdW": 1.71, "HSE06-D3(BJ)": 1.57, "ωB97M-V": 1.57, "spread": "0.16 eV (9%)"}, "vibrations": "calculated", "log10_prefactor_per_second_at_250_C": 12.2, "notes_on_the_results": {"doubts": ["A stretch of its way has no located saddle, and a higher one may lie there."]}}, "log10_rate_of_the_fastest_reaction_per_site_per_second": {"r²SCAN+rVV10": [-18.6, -14.5, -11.5], "rev-vdW-DF2": [-17.8, -13.6, -10.9], "optB88-vdW": [-13.9, -10.6, -8.3], "HSE06-D3(BJ)": [-18.7, -14.3, -11.4], "ωB97M-V": [-19.5, -15.1, -12.5], "spread": [5.6, 4.5, 4.2]}}}, "inhibitor_on_the_clean_surfaces": {"Ru(0001)": {"cell": "1.01 nm², 64 atoms before the gas, 3×3 k-points and 540 eV", "doubts": ["Some of these results are doubtful; see the notes after them."], "whole_molecule": {"held_by": "1 bond between its N and the face's Ru and 1 bond between its O and the face's Ru", "shortest_distances_Å": {"its N to the face's Ru": 2.25, "its O to the face's Ru": 2.33}, "bader_charge_of_the_bound_molecule_e": -0.05, "binding_energy_eV": {"r²SCAN+rVV10": -2.63, "rev-vdW-DF2": -2.12, "optB88-vdW": -2.25, "spread": "0.51 eV (19%)"}, "vibrations": "calculated", "desorption": {"log10_prefactor_per_second_at_250_C": 20.6, "log10_rate_constant_per_second": {"r²SCAN+rVV10": [-10.8, -4.7, -0.7], "rev-vdW-DF2": [-4.7, 0.2, 3.4], "optB88-vdW": [-6.2, -1.0, 2.4], "spread": [6.1, 4.9, 4.1]}}}, "fastest_reaction_by_r²SCAN+rVV10_at_250_C": {"equation": "APTES → C₉H₂₂NO₃Si* + H*, by C–H scission", "doubts": ["Some of these results are doubtful; see the notes after them."], "sort": "scission of one of its C–H bonds", "lengths_at_its_top_Å": {"C–H, parting": 1.43}, "bader_charge_of_the_gas's_atoms_at_its_end_e": -0.65, "barrier_eV": {"r²SCAN+rVV10": 0.39, "rev-vdW-DF2": 0.44, "optB88-vdW": 0.57, "spread": "0.18 eV (46%)"}, "top_eV": {"r²SCAN+rVV10": -2.24, "rev-vdW-DF2": -1.68, "optB88-vdW": -1.68, "spread": "0.56 eV (25%)"}, "vibrations": "calculated and estimated", "log10_prefactor_per_second_at_250_C": 12.6, "notes_on_the_results": {"doubts": ["On its path the molecule comes near its periodic image, so the values include that contact.", "Its reaction energy is that of a lower form of the product, to which no way was calculated."]}}, "log10_rate_of_the_fastest_reaction_per_site_per_second": {"r²SCAN+rVV10": [5.2, 5.2, 5.2], "rev-vdW-DF2": [5.2, 5.2, 5.2], "optB88-vdW": [5.2, 5.2, 5.2], "spread": [0.0, 0.0, 0.0]}, "other_reactions": [{"equation": "APTES → Si(OEt)₂(C₃H₈N)* + OEt*", "doubts": ["Some of these results are doubtful; see the notes after them."], "notes_on_the_results": {"doubts": ["On its path the molecule comes near its periodic image, so the values include that contact."]}}], "notes_on_the_results": {"doubts": ["The bound molecule comes within 2.4 Å of its periodic image, so its energy includes that contact."]}}, "SiOCH": {"cell": "1.45 nm², 109 atoms before the gas, 1×1 k-points and 540 eV", "whole_molecule": {"held_by": "1 bond between its N and the face's Si, 1 hydrogen bond between its O and the face's H and 2 hydrogen bonds between its H and the face's O", "shortest_distances_Å": {"its N to the face's Si": 1.96, "its O to the face's H": 1.75, "its H to the face's O": 2.03}, "bader_charge_of_the_bound_molecule_e": 0.09, "binding_energy_eV": {"r²SCAN+rVV10": -1.44, "rev-vdW-DF2": -1.29, "optB88-vdW": -1.66, "HSE06-D3(BJ)": -1.56, "ωB97M-V": -1.49, "spread": "0.37 eV (26%)"}, "vibrations": "calculated", "desorption": {"log10_prefactor_per_second_at_250_C": 20.9, "log10_rate_constant_per_second": {"r²SCAN+rVV10": [5.4, 8.4, 10.4], "rev-vdW-DF2": [7.1, 9.7, 11.5], "optB88-vdW": [2.7, 6.2, 8.5], "HSE06-D3(BJ)": [4.0, 7.2, 9.4], "ωB97M-V": [4.7, 7.8, 9.9], "spread": [4.4, 3.5, 3.0]}}}, "fastest_reaction_by_r²SCAN+rVV10_at_250_C": {"equation": "O–H* + APTES → O–Si(OEt)₂(C₃H₈N)* + EtOH", "sort": "exchange of its OEt with the face's O–H", "lengths_at_its_top_Å": {"O–H, parting": 1.39, "Si–O, parting": 1.92, "H–O, forming": 1.06, "Si–O, forming": 2.3}, "barrier_eV": {"r²SCAN+rVV10": 1.2, "rev-vdW-DF2": 1.13, "optB88-vdW": 1.18, "HSE06-D3(BJ)": 1.33, "ωB97M-V": 1.24, "spread": "0.20 eV (17%)"}, "top_eV": {"r²SCAN+rVV10": -0.24, "rev-vdW-DF2": -0.16, "optB88-vdW": -0.48, "HSE06-D3(BJ)": -0.23, "ωB97M-V": -0.25, "spread": "0.32 eV (133%)"}, "reaction_energy_with_the_by_product_in_the_gas_eV": {"r²SCAN+rVV10": -0.53, "rev-vdW-DF2": -0.44, "optB88-vdW": -0.64, "HSE06-D3(BJ)": -0.62, "ωB97M-V": -0.6, "spread": "0.20 eV (38%)"}, "the_same_with_the_product_settled_to_a_lower_form_which_the_rates_do_not_use_eV": {"r²SCAN+rVV10": -0.85, "rev-vdW-DF2": -0.81, "optB88-vdW": -1.04, "HSE06-D3(BJ)": -1.02, "ωB97M-V": -0.91, "spread": "0.23 eV (27%)"}, "desorption_barrier_of_the_by_product_eV": {"r²SCAN+rVV10": 0.53, "rev-vdW-DF2": 0.49, "optB88-vdW": 0.67, "HSE06-D3(BJ)": 0.54, "ωB97M-V": 0.55, "spread": "0.18 eV (34%)"}, "vibrations": "calculated", "log10_prefactor_per_second_at_250_C": 11.1}, "log10_rate_of_the_fastest_reaction_per_site_per_second": {"r²SCAN+rVV10": [-2.8, -3.0, -3.3], "rev-vdW-DF2": [-3.5, -3.8, -3.9], "optB88-vdW": [-2.3, -0.8, -1.4], "HSE06-D3(BJ)": [-4.1, -3.2, -3.4], "ωB97M-V": [-3.1, -2.9, -3.2], "spread": [1.8, 3.0, 2.5]}, "other_reactions": [{"equation": "APTES → C₉H₂₂NO₃Si* + H*, by N–H scission, opening one of the face's Si–O bonds", "notes_on_the_results": {"doubts": ["At 250 °C its product mostly falls back."]}}, {"equation": "OH* + APTES → C₉H₂₂NO₃Si* + H₂O", "r²SCAN+rVV10": {"top_eV": 0.26, "reaction_energy_with_the_by_product_in_the_gas_eV": -0.1}}]}}, "inhibitor_layers": {"Ru(0001)": {"form": "a layer of SiC₉H₂₂NO₃ from APTES, held by C–Ru, N–Ru and O–Ru bonds (APTES → SiC₉H₂₂NO₃* + ½ H₂)", "molecules_in_the_cell": 2, "molecules_per_nm2": 1.3, "height_Å": 7.2, "bonds_to_the_face": {"N–Ru": {"for_each_molecule": 1.0, "mean_Å": 2.19}, "C–Ru": {"for_each_molecule": 1.0, "mean_Å": 2.17}, "O–Ru": {"for_each_molecule": 2.0, "mean_Å": 2.31}}, "share_of_the_face_hidden_from_above": 0.79, "widest_opening_from_above_Å": 3.0, "widest_opening_with_one_missing_Å": 6.9, "energy_of_adding_the_first_eV": {"r²SCAN+rVV10": -2.96, "rev-vdW-DF2": -2.45, "optB88-vdW": -2.49, "spread": "0.51 eV (17%)"}, "loss_by_heat": {"equation": "C₉H₂₂NO₃Si* → C₉H₂₁NO₃Si + H*", "doubts": ["Some of these results are doubtful; see the notes after them."], "top_eV": {"r²SCAN+rVV10": 0.5, "rev-vdW-DF2": 0.49, "optB88-vdW": 0.59, "spread": "0.10 eV (20%)"}, "note": "In r²SCAN+rVV10 its top is crossed far faster than this, and the rate is set by the escape of what leaves.", "reaction_energy_with_the_by_product_adsorbed_eV": {"r²SCAN+rVV10": -0.35, "rev-vdW-DF2": -0.32, "optB88-vdW": -0.22, "spread": "0.13 eV (37%)"}, "reaction_energy_with_the_by_product_in_the_gas_eV": {"r²SCAN+rVV10": 3.29, "rev-vdW-DF2": 2.78, "optB88-vdW": 2.98, "spread": "0.51 eV (16%)"}, "vibrations": "calculated", "log10_rate_per_molecule_per_second": {"r²SCAN+rVV10": [-20.2, -12.0, -6.4], "rev-vdW-DF2": [-13.8, -6.8, -2.1], "optB88-vdW": [-15.0, -7.7, -2.9], "spread": [6.4, 5.2, 4.3]}, "notes_on_the_results": {"doubts": ["The layer is crowded, in that its weakest molecule gains 0.7 eV less than a lone one in r²SCAN+rVV10. Any one molecule's loss can relieve that, so a fast loss may only thin the layer.", "Its molecules also rest on the face by a fully bonded N, O or S. Scissions at that atom weren't searched, so the layer may go far sooner than this."]}}}, "SiOCH": {"form": "a layer of SiC₇H₁₈NO₂ from APTES, held by Si–O bonds, in place of some of the face's H (APTES + H* → SiC₇H₁₈NO₂* + C₂H₆O)", "doubts": ["Some of these results are doubtful; see the notes after them."], "molecules_in_the_cell": 1, "molecules_per_nm2": 0.7, "height_Å": 4.3, "bonds_to_the_face": {"Si–O": {"for_each_molecule": 1.0, "mean_Å": 1.64}}, "hydrogen_bonds": {"its N–H to the face's O": {"for_each_molecule": 1.0, "mean_Å": 2.29}}, "share_of_the_face_hidden_from_above": 0.44, "widest_opening_from_above_Å": 6.5, "face's_protons_left_in_the_cell": {"O–H": 1}, "energy_of_adding_the_first_eV": {"r²SCAN+rVV10": -0.94, "rev-vdW-DF2": -0.88, "optB88-vdW": -1.16, "HSE06-D3(BJ)": -1.1, "ωB97M-V": -1.01, "spread": "0.28 eV (30%)"}, "notes_on_the_results": {"doubts": ["By r²SCAN+rVV10 this form wouldn't be taken up in 100 s at 100 Pa and then stay for a second, between 100 and 300 °C, so the layer may not form.", "The layer that we call full hides 44% of the face, not counting the face's own groups, and has an opening 6.5 Å wide. Molecules in another form might fill that."]}}}, "precursor_on_a_full_layer": {"Ru(0001)": {"cell": "1.57 nm², with 172 atoms in the slab and its layer, 2×2 k-points and a cutoff of 540 eV", "not_searched": ["The clean face's reaction Ru(EtCp)₂ → Ru(EtCp)* + EtCp* wasn't searched here."], "whole_molecule": {"held_by": "no bond or hydrogen bond, going by distances", "shortest_distances_Å": {"its H to an inhibitor's H": 2.11}, "height_of_its_Ru_above_the_undisturbed_layer's_highest_heavy_atom_Å": -0.5, "bader_charge_of_the_bound_molecule_e": -0.02, "binding_energy_eV": {"r²SCAN+rVV10": -0.98, "rev-vdW-DF2": -0.82, "optB88-vdW": -1.17, "spread": "0.35 eV (36%)"}, "vibrations": "estimated", "desorption": {"log10_prefactor_per_second_at_250_C": 18.2, "log10_rate_constant_per_second": {"r²SCAN+rVV10": [7.8, 9.9, 11.2], "rev-vdW-DF2": [9.7, 11.4, 12.5], "optB88-vdW": [5.6, 8.1, 9.7], "spread": [4.1, 3.3, 2.8]}}}, "fastest_reaction_by_r²SCAN+rVV10_at_250_C": {"equation": "Ru(EtCp)₂ → C₁₄H₁₇Ru* + H*, by C–H scission", "doubts": ["Some of these results are doubtful; see the notes after them."], "sort": "scission of one of its C–H bonds", "lengths_at_its_top_Å": {"C–H, parting": 1.5}, "barrier_eV": {"r²SCAN+rVV10": 0.81, "rev-vdW-DF2": 0.9, "optB88-vdW": 1.03, "spread": "0.22 eV (27%)"}, "reaction_energy_eV": {"r²SCAN+rVV10": -1.15, "rev-vdW-DF2": -0.84, "optB88-vdW": -1.06, "spread": "0.31 eV (27%)"}, "vibrations": "estimated", "log10_prefactor_per_second_at_250_C": 12.8, "notes_on_the_results": {"doubts": ["By r²SCAN+rVV10 at 250 °C its H could return within a second, so its rate holds only if that H is carried off.", "The search moved inhibitors by up to 2.6 Å across the face, and the energies include that. No barrier to those moves was calculated, so the layer may block more than this shows."]}}, "log10_rate_of_the_fastest_reaction_per_site_per_second": {"r²SCAN+rVV10": [2.1, 1.4, 0.9], "rev-vdW-DF2": [-0.9, -1.0, -1.1], "optB88-vdW": [1.6, 1.0, 0.6], "spread": [3.0, 2.4, 2.0]}}, "SiOCH": {"note": "These take the layer as given, though r²SCAN+rVV10 doesn't show it to stay at 150 or 250 or 350 °C.", "cell": "1.45 nm², with 137 atoms in the slab and its layer, 1×1 k-points and a cutoff of 540 eV", "whole_molecule": {"held_by": "no bond or hydrogen bond, going by distances", "shortest_distances_Å": {"its C to an inhibitor's H": 2.7}, "height_of_its_Ru_above_the_undisturbed_layer's_highest_heavy_atom_Å": -0.8, "bader_charge_of_the_bound_molecule_e": 0.01, "binding_energy_eV": {"r²SCAN+rVV10": -0.81, "rev-vdW-DF2": -0.75, "optB88-vdW": -1.13, "HSE06-D3(BJ)": -0.92, "ωB97M-V": -0.94, "spread": "0.38 eV (47%)"}, "vibrations": "estimated", "desorption": {"log10_prefactor_per_second_at_250_C": 18.2, "log10_rate_constant_per_second": {"r²SCAN+rVV10": [9.9, 11.5, 12.6], "rev-vdW-DF2": [10.6, 12.1, 13.1], "optB88-vdW": [6.1, 8.4, 10.0], "HSE06-D3(BJ)": [8.6, 10.5, 11.7], "ωB97M-V": [8.4, 10.3, 11.5], "spread": [4.5, 3.7, 3.1]}}}, "log10_rate_of_the_fastest_reaction_per_site_per_second": {"r²SCAN+rVV10": [-21.9, -16.9, -13.6], "rev-vdW-DF2": [-20.9, -16.1, -12.9], "optB88-vdW": [-17.7, -13.5, -10.6], "HSE06-D3(BJ)": [-22.3, -17.4, -14.5], "ωB97M-V": [-23.8, -19.0, -16.2], "spread": [6.1, 5.5, 5.6]}, "other_reactions": [{"equation": "O–H* + Ru(EtCp)₂ → O–Ru(EtCp)* + EtCpH", "r²SCAN+rVV10": {"reaction_energy_with_the_by_product_in_the_gas_eV": 2.65}}]}}, "precursor_on_a_layer_with_one_molecule_missing": {"Ru(0001)": {"cell": "1.57 nm², with 136 atoms in the slab and its layer, 2×2 k-points and a cutoff of 540 eV", "not_searched": ["The clean face's reaction Ru(EtCp)₂ → Ru(EtCp)* + EtCp* wasn't searched here.", "The products of an attack at the N that anchors the inhibitor, with a ligand going to the face's Ru didn't keep their bonds as DFT relaxed them."], "whole_molecule": {"held_by": "bonding of its Ru to the face's Ru and bonding of its C to the face's Ru", "shortest_distances_Å": {"its C to the face's Ru": 2.17, "its Ru to the face's Ru": 2.48}, "height_of_its_Ru_above_the_undisturbed_layer's_highest_heavy_atom_Å": -4.2, "bader_charge_of_the_bound_molecule_e": -0.65, "binding_energy_eV": {"r²SCAN+rVV10": -1.82, "rev-vdW-DF2": -1.41, "optB88-vdW": -1.43, "spread": "0.41 eV (23%)"}, "vibrations": "estimated", "desorption": {"log10_prefactor_per_second_at_250_C": 19.5, "log10_rate_constant_per_second": {"r²SCAN+rVV10": [-2.0, 2.2, 4.9], "rev-vdW-DF2": [2.9, 6.1, 8.2], "optB88-vdW": [2.7, 6.0, 8.1], "spread": [4.9, 3.9, 3.3]}}}, "fastest_reaction_by_r²SCAN+rVV10_at_250_C": {"equation": "Ru(EtCp)₂ → C₁₄H₁₇Ru* + H*, by C–H scission", "sort": "scission of one of its C–H bonds", "lengths_at_its_top_Å": {"C–H, parting": 1.49}, "barrier_eV": {"r²SCAN+rVV10": 0.24, "rev-vdW-DF2": 0.24, "optB88-vdW": 0.33, "spread": "0.09 eV (38%)"}, "top_eV": {"r²SCAN+rVV10": -1.58, "rev-vdW-DF2": -1.17, "optB88-vdW": -1.1, "spread": "0.48 eV (30%)"}, "reaction_energy_eV": {"r²SCAN+rVV10": -2.28, "rev-vdW-DF2": -1.8, "optB88-vdW": -1.7, "spread": "0.58 eV (25%)"}, "vibrations": "estimated", "log10_prefactor_per_second_at_250_C": 12.8, "notes_on_the_results": {"doubts": ["Its own way in had a hump, which isn't counted, since in the learned potential another pose gets to the face more easily. No path between the two was searched."]}}, "log10_rate_of_the_fastest_reaction_per_site_per_second": {"r²SCAN+rVV10": [4.2, 4.1, 4.1], "rev-vdW-DF2": [4.2, 4.1, 4.1], "optB88-vdW": [4.2, 4.1, 4.1], "spread": [0.0, 0.0, 0.0]}}, "SiOCH": "The cell holds one molecule, so this is the clean surface."}, "comparison": {"about": "These are calculated steps on ideal slabs, and no forecast of whether or where a film grows, even where the methods agree. A rule that we built on such steps called 22 of 50 published cases of selective deposition rightly (44%), where always saying “no selectivity” gets 25. What follows comes from the same states as the rates above. The precursor's uptake is how often an empty site gains it for at least a second. Where the bound molecule stays that long, every collision is assumed to count, less any that a calculated saddle before that state turns back. Otherwise it's the collisions times the chance of its likeliest reaction that leaves its central atom there. It has a range where a product can fall back or carry that atom off, or where the whole molecule, if it ignored its neighbours, would fill most sites but leaves within a second, as the further step that uses that state up takes a second or no time. Where r²SCAN+rVV10 has a by-product leave within that second, its calculated exit is the further step, and gives no range. By our own criterion the inhibitor stays where a lone molecule takes the layer's form within 100 s at 100 Pa, and then can't return to the gas within a second. A form that loses an H to a metal, or an acidic one to a bare metallic nitride's N or a metal's adsorbed O (whose hop to the metal is assumed), stays instead unless it's over 0.2 eV uphill in free energy, with that H adsorbed or gone as H₂ at 0.1 Pa, and always where we lack the H's energy. The layer is then taken to be complete, unless heat removes one of its molecules, or takes one over the top of a scission on a metal (other than a β hydrogen's), within a second, which may only thin it, and the precursor then has no rate. Nor has it where a form that wouldn't last crosses such a top, or loses one of two fragments other than H, sooner than it returns to the gas. Otherwise, where no form stays the surface is taken to be clean, though a few molecules may still break there, and where only another form does, whose layer wasn't calculated, the precursor has no rate. A layer is full by our own cut-off on what a further molecule gains, and a missing molecule's site is as it was before the inhibitor came. Further bonds, cross-links and reactions of a molecule's leftover ligands are left out, and only a few sorts of loss were searched. A form that has given off a by-product is assumed not to return, though on a hydroxylated oxide it might, by taking a neighbouring OH's proton.", "the_inhibitor's_fate": {"Ru(0001)": {"note": "These leave out a possible way of decomposing, which wasn't searched.", "r²SCAN+rVV10": ["stays but loses a further H", "stays but loses a further H", "stays but loses a further H"], "rev-vdW-DF2": ["stays but loses a further H", "stays but loses a further H", "stays but loses a further H"], "optB88-vdW": ["stays but loses a further H", "stays but loses a further H", "stays but loses a further H"]}, "SiOCH": {"note": "These leave out its decomposition, which has no calculated rate.", "r²SCAN+rVV10": ["reacts too slowly to stay", "reacts too slowly to stay", "reacts too slowly to stay"], "rev-vdW-DF2": ["reacts too slowly to stay", "reacts too slowly to stay", "reacts too slowly to stay"], "optB88-vdW": ["reacts too slowly to stay", "stays", "stays"], "HSE06-D3(BJ)": ["reacts too slowly to stay", "reacts too slowly to stay", "reacts too slowly to stay"], "ωB97M-V": ["reacts too slowly to stay", "reacts too slowly to stay", "reacts too slowly to stay"]}}, "log10_of_the_precursor's_uptake_on_Ru(0001)_over_that_on_SiOCH": {"without the inhibitor": {"r²SCAN+rVV10": ["18.8 to 22.8", 18.6, 15.6], "rev-vdW-DF2": ["19.1 to 22.0", 17.8, 15.0], "optB88-vdW": ["14.4 to 18.1", 14.7, 12.4], "spread": [4.7, 3.9, 3.2]}}, "at_250_C": {"the inhibitor": "By r²SCAN+rVV10, on Ru(0001) the inhibitor stays but loses a further H, and on SiOCH it reacts too slowly to stay. On Ru(0001) the layer may decompose far sooner than calculated, by a scission that wasn't searched. On Ru(0001) a molecule of the layer loses a β hydrogen to the metal in about 10^-10 s and stays in that form, which the uptakes leave out. On Ru(0001) each of its molecules keeps a reactive group on its Si, whose further reactions are left out. On Ru(0001) no rate is given for the layer's loss by H₂. On SiOCH the inhibitor would react in about 10^3.0 s, so a longer dose or a slightly lower barrier would leave some of it. By optB88-vdW, on SiOCH it stays. The film's own surface is like Ru(0001), so in this model further doses of the inhibitor would fare on the film as they do there.", "without the inhibitor": "By r²SCAN+rVV10, on Ru(0001) the precursor binds by 3.2 eV and stays, and is assumed to be taken up at every collision, which is an upper limit, as any barrier on its way in is left out. On Ru(0001) its bound state already has a bond far longer than in the gas, and so is partly reacted. On SiOCH the precursor is taken up by reacting (O–H* + Ru(EtCp)₂ → O–Ru(EtCp)* + EtCpH), at under 10^-10 s⁻¹. On SiOCH part of that reaction's way has no calculated top, so the rate may be too high. Its calculated uptake is at least tenfold faster on Ru(0001) by all 3 methods."}}, "run_times": {"about": "Measured hours of all the calculations that this pair draws on, most of which other records share. A card is a GPU.", "programs": ["dft", "dft", "PET-MAD-S 1.6.0", "dft-python", "simple-dftd3 1.7"], "r²SCAN+rVV10": {"core_hours": 2240.62, "card_hours": 0.3}, "rev-vdW-DF2": {"core_hours": 183.55}, "optB88-vdW": {"core_hours": 213.92}, "HSE06-D3(BJ)": {"core_hours": 65.34, "card_hours": 0.04}, "ωB97M-V": {"core_hours": 166.76, "card_hours": 0.1}, "searches, and other runs": {"core_hours": 704.29, "card_hours": 0.26}}}